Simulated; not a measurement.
{"formula": "Zn2Se3O8", "space_group": "C2/c", "property": "orbital make-up of the electronic states", "method": {"name": "r²SCAN, with Löwdin's projections of the states", "program": "our DFT code", "known_error": "In our tests on 61 crystals, our DFT code and VASP agreed within 0.05 eV on a centre and 1 point on a share nine times in ten, but another choice of orbitals often changes a share by 10 to 60% of itself, and typically moves a centre by 0.1 eV, or by 0.3 for an early metal's d and 0.7 for a metal's p."}, "notes": ["Our DFT code projects the states on free atoms' orbitals, made orthogonal by Löwdin's method, and our own script averages over energy, so counts and shares are approximate.", "A shell's centre is the mean energy of the middle 80% of its filled states, over all its element's atoms, and its marks are the means around their 10% and 90% points. Its count includes its share of the bonds, so a formally empty shell has one too.", "What a shell has below the lowest energy that is counted, as in the 2s bands of N, O and F, is left out, so its count can be short.", "In our tests against measurement (in arXiv:1505.05245 and arXiv:2007.11150), r²SCAN put the d states of Zn and Cd 1.6 to 3.2 eV too high.", "Energies are from the valence-band top, and states are counted down to −12 eV, or −17 for Zn 3d. A shell may have gaps between its marks, so its centre is a mean and needn't be a level. Weight in a distant band can pull a mark far out, and the centre too.", "The shares of the highest filled and the lowest empty state are means over any states that are degenerate with them. Those within 0.3 eV can differ, since a flatter band nearby can outweigh that state.", "The rest of the states lies in shells that aren't named, such as most elements' outer s, or in no orbital, as between the atoms. Most metals' empty p shells aren't projected on, so their neighbours' counts and shares take in part of that weight.", "These states are calculated without spin–orbit coupling, which would split Se 4p.", "The remaining notes are on the crystal's structure and ground state.", "The gap in r²SCAN is typically 20 to 30% too narrow, by our tests."], "structure": {"cell": {"a": 12.922, "b": 5.161, "c": 11.621, "beta": 101.7}, "sites": [["Zn", "8f", 0.2303, 0.176, 0.3526], ["Se", "4e", 0, 0.9059, 0.25], ["Se", "8f", 0.1448, 0.1531, 0.0674], ["O", "8f", 0.0763, 0.1039, 0.3457], ["O", "8f", 0.1091, 0.1157, 0.6403], ["O", "8f", 0.2016, 0.3413, 0.1858], ["O", "8f", 0.2463, 0.4943, 0.4604]], "relaxed_in": "r²SCAN", "starting_structure": "a guess, made by putting other elements into another crystal's structure, and relaxing or resizing it with learned potentials"}, "values": {"filled_shells": {"Zn 3d": {"electrons_per_atom": 9.9, "centre_eV": -4.02, "lower_mark_eV": -5.3, "upper_mark_eV": -2.2}, "Se 4p": {"electrons_per_atom": 2.1, "centre_eV": -4.64, "lower_mark_eV": -7.1, "upper_mark_eV": -1.1}, "O 2p": {"electrons_per_atom": 5.0, "centre_eV": -2.7, "lower_mark_eV": -6.4, "upper_mark_eV": -0.4}}, "shares_within_0.3_eV_of_the_valence_band_top_percent": {"O 2p": 77, "Se 4p": 8, "Zn 3d": 7, "the rest": 8}, "shares_within_0.3_eV_of_the_conduction_band_bottom_percent": {"Se 4p": 58, "O 2p": 21, "the rest": 20}, "shares_of_the_highest_filled_state_percent": {"O 2p": 81, "Se 4p": 6, "Zn 3d": 5, "the rest": 8}, "shares_of_the_lowest_empty_state_percent": {"Se 4p": 59, "O 2p": 20, "the rest": 21}}, "ground_state": {"method": "r²SCAN", "program": "our DFT code", "energy_above_hull_meV_per_atom": 16, "magnetic_order": "none"}, "run_times": {"this_property": ["Our DFT code, r²SCAN single point with density of states (26 atoms, 108 k-points, 720-point k-mesh for the density of states): 63 s on 16 vCPUs (AMD EPYC)."]}}